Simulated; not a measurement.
{"formula": "PtP2", "space_group": "Pa-3", "property": "band gap under pressure", "method": {"name": "r²SCAN, from cells of slightly less and more volume with the shape and atoms relaxed, at 0 K", "program": "dft", "known_error": "In our tests of r²SCAN on nine mostly stiff crystals without moments, the gap's dE/d ln V was on average 1.0 eV from the measured one and its dE/dP 7 meV per GPa, though a soft crystal's error per GPa can be many times that."}, "notes": ["The slopes leave out spin–orbit coupling, which can change them.", "The remaining notes are on the crystal's structure and ground state.", "The gap in r²SCAN is typically 20 to 30% too narrow, by our tests."], "caution": "The crystal's structure or ground state is in some doubt; see the notes after the results.", "values": {"gap_slope_with_pressure_meV_per_GPa": 30.8, "gap_slope_with_log_volume_eV": -5.9, "least_direct_gap_slope_with_log_volume_eV": -3.55, "hydrostatic_bulk_modulus_GPa": 192}, "structure": {"cell": {"a": 5.725}, "sites": [["Pt", "4a", 0, 0, 0], ["P", "8c", 0.3901, 0.3901, 0.3901]], "relaxed_in": "r²SCAN", "starting_structure": "a measured one from the Crystallography Open Database"}, "ground_state": {"method": "r²SCAN", "program": "dft", "energy_above_hull_meV_per_atom": 0, "band_gap_eV": 1.32, "band_gap_with_spin_orbit_eV": 1.32, "magnetic_order": "none"}, "notes_on_the_results": {"notes": ["With 2% less and more volume (steps of 0.02 in ln V), and the shape and atoms relaxed, the pressure changes by +4.02 and −3.64 GPa, which is a bulk modulus of 192 GPa.", "The r²SCAN gap changes by +119 meV when squeezed and by −117 meV when stretched, so dE/d ln V is −5.90 eV and dE/dP is 30.8 meV per GPa.", "The least direct gap changes by +71 meV when squeezed and by −71 meV when stretched, so its dE/d ln V is −3.55 eV and its dE/dP is 18.5 meV per GPa.", "The remaining notes are on the crystal's structure and ground state.", "Learned potentials relaxed some other structures of this formula and put them higher, and DFT didn't calculate them, so one may still be lower."]}, "run_times": {"this_property": ["r²SCAN relaxation in a fixed cell, 3 runs (12 atoms, 250 k-points, 3 steps): 6 to 9 s each on 16 vCPUs, summing to 23 s.", "r²SCAN single point with band energies, 3 runs (12 atoms, 54 k-points, bands at 33 k-points): 5 to 11 s each on 4 vCPUs (AMD EPYC), summing to 21 s.", "Together these used 7.5 vCPU-minutes."]}}